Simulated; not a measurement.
{"formula": "K2BaPuO6", "space_group": "P2_1/c", "property": "Bader charges", "method": {"name": "r²SCAN, with Bader's analysis of the density", "program": "our DFT code", "known_error": "In our tests on over 100 crystals, our DFT code's and VASP's mean charges of an element differed by 0.01 e in the median, and by about 0.3 e at most, in perchlorates, where our DFT code's match a calculation with all the electrons."}, "notes": ["A Bader charge is not an oxidation state: in a salt it's usually smaller, and in an alloy it also counts how the atoms share the space.", "Our own script averages the atoms' charges, and gives any maximum of the density on a bond between two like atoms of a non-metal or metalloid to those atoms.", "The values leave out spin–orbit coupling.", "The remaining notes are on the crystal's structure and ground state.", "The ground state's two gaps alone don't show whether spin–orbit coupling has inverted the bands.", "With spin–orbit coupling a gap in r²SCAN is usually too narrow, unless the bands are inverted, so it needn't be nearer the real one than the gap without.", "r²SCAN can choose the wrong magnetic order, or give one to a crystal that really has none."], "caution": "The crystal's structure or ground state is in some doubt; see the notes after the results.", "structure": {"cell": {"a": 6.288, "b": 6.365, "c": 10.839, "beta": 125.2}, "sites": [["K", "4e", 0.2541, 0.033, 0.7465], ["Ba", "2a", 0, 0, 0], ["Pu", "2d", 0.5, 0, 0.5], ["O", "4e", 0.2046, 0.0373, 0.2891], ["O", "4e", 0.2819, 0.6758, 0.0336], ["O", "4e", 0.3793, 0.2462, 0.5529]], "relaxed_in": "r²SCAN", "starting_structure": "a calculated one from the Alexandria database"}, "values": {"mean_charges_e": {"K": 0.86, "Ba": 1.63, "Pu": 2.81, "O": -1.03}, "mean_basin_volumes_Å3": {"K": 19.6, "Ba": 24.8, "Pu": 12.4, "O": 16.8}}, "ground_state": {"method": "r²SCAN", "program": "our DFT code", "energy_above_hull_meV_per_atom": 99, "magnetic_order": "ferrimagnetic"}, "notes_on_the_results": {"notes": ["The remaining notes are on the crystal's structure and ground state.", "Where a spin is spread over several atoms, as here, the gap in r²SCAN was typically about half of HSE06's in our tests."]}, "run_times": {"this_property": ["Our DFT code, r²SCAN single point with Bader charges (20 atoms, 120 k-points, spin-polarised): 89 s on 16 vCPUs (Intel Xeon)."]}}